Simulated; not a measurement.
{"fragment": "Sc(CH3NCH2)(N(CH3)2)", "formula": "ScC4H11N2", "face": "Al₃Sc(111)", "about": "Part of a network of reactions for the thermal atomic layer deposition of Al3Sc on itself. The slab was cut from the crystal at rev-vdW-DF2's lattice (a = 4.094 Å), and is 7.3 Å thick, with its lowest 50% of atoms held and Al and Sc outermost. In rev-vdW-DF2 it had the lowest surface energy of 9 endings of 5 low-index faces that aren't polar, each in its smallest cell, at chemical potentials midway between those of the film's equilibria with its two neighbouring solids. In rev-vdW-DF2's tests of this slab with Cl, CO and an adatom, a finer k-mesh than the energies' moved an energy of adsorption by up to 0.03 eV (2.3%), a wider cell (where the site was the same) by 0.04 eV (2.8%), and more held layers by 0.11 eV (7.6%), where the percentages are of those energies' mean size.", "method": "Plane-wave PAW DFT. rev-vdW-DF2 made the structures and vibrations, from starts that learned potentials proposed, and r²SCAN+rVV10, optB88-vdW and RPBE are single points on those structures. optB88-vdW is close kin to rev-vdW-DF2, so their agreement shows little, and RPBE has no dispersion, so it binds large fragments too weakly. A star marks what is adsorbed. Each fragment is alone in its cell on a clean face, where a film that grows is crowded and rough. Energies are electronic, with no zero-point energy unless they say so. The slab is Al48Sc16, with its lowest 32 atoms held, in a cell of 1.16 nm² by 27.5 Å, with a dipole correction. Its k-mesh is 2×2 shifted for structures and 3×3 shifted for energies, which are extrapolated from a Gaussian smearing of 0.2 eV. Each energy had a search for lower electronic states. rev-vdW-DF2's also tested for a magnet, and the other methods have spin only where it found one. Free molecules and solids were relaxed in rev-vdW-DF2 too, in cells and meshes of their own, and each method has one cutoff for them and the slab. Atoms count as bonded within 1.22 times the sum of their covalent radii plus 0.1 Å, and hollows of different stacking aren't told apart. Wavenumbers are with the slab held still, so by the reduced mass the stretch of a bond to one of its atoms is too low, by up to about half where that atom is much the lighter.", "search": "The learned potential PET-MAD relaxed 112 starts, which were made by docking it at random sites. It then tried 96 changes to the lowest. Another learned potential relaxed 144 more starts. DFT relaxed 5 of the proposed structures.", "known_errors": ["Against 9 binding energies of H, O and small molecules on Ru, Rh and Ir, derived from measurements, the mean absolute error was 0.33 eV (29% of the mean size) in rev-vdW-DF2, 0.49 (43%) in r²SCAN+rVV10, 0.33 (29%) in optB88-vdW and 0.29 (25%) in RPBE. In rev-vdW-DF2, all of them were too strong. RPBE's error is mostly that of NH₃ and two alkanes, which it binds too weakly or not at all. In rev-vdW-DF2, 7 differences between them of over 0.2 eV (0.61 on average) were 25% off, and 100% had the right sign. So rev-vdW-DF2 missed our pass mark (0.2 eV and 25%, with differences under 50% off and 85% right in sign). Trends between faces are barely tested. No measured case had a halogen, a precursor or a large ligand, or was on Mo or a compound.", "In all 26 whole reactions that were checked against tabulated enthalpies (of metal halides, carbonyls and RuO₄), all four methods put the way from the gaseous precursor to the film too far uphill, by a mean 1.6 to 1.9 eV a molecule (47% to 57% of the mean size). Their spread doesn't show this error, and how it's shared among the steps is unknown.", "A random 75 early fragments were searched again, about three times as hard and from another seed. In rev-vdW-DF2 that found a state over 0.1 eV lower (3% of a mean formation energy) in 6 of them, by at most 0.8 eV. The larger ones among them had had about 50 to 65 starts on PET-MAD, where later ones have 112."], "formation_energy_eV": {"reaction": "Sc(solid) + 4 CH4(g) + 2 NH3(g) → Sc(CH3NCH2)(N(CH3)2)* + 5.5 H2(g)", "rev-vdW-DF2": 1.5, "r²SCAN+rVV10": 1.83, "optB88-vdW": 1.3, "RPBE": 3.69, "range": "2.39 eV, 115% of their mean size (0.53 eV without RPBE)", "signs": "agree"}, "in_rev-vdW-DF2": {"bonded": "Sc to 3 Al and 2 Sc; C to 1 Al and 1 Sc; N to 1 Sc (×2)", "bonds_to_the_slab_Å": {"Sc1–Al(s)": [2.67, 2.93, 2.97], "Sc1–Sc(s)": [3.43, 3.43], "C2–Al(s)": [2.19], "C2–Sc(s)": [2.5], "N5–Sc(s)": [2.2], "N14–Sc(s)": [2.27]}, "own_bonds_Å": {"Sc1–N5": 2.17, "C2–N5": 1.45, "N5–C6": 1.47, "Sc1–C10": 2.74, "Sc1–N14": 2.2, "C10–N14": 1.46, "Sc1–C15": 2.65, "N14–C15": 1.45, "C15–H18": 1.15}, "bader_charge_e": -0.53, "bader_charges_e": {"Sc1": 1.43, "C2": -0.32, "N5": -1.21, "C6": 0.29, "C10": 0.29, "N14": -1.17, "C15": 0.28}, "work_function_eV": {"clean": 4.43, "with_it": 3.25}, "d_band_centre_of_the_bonded_atoms_when_clean_eV": 1.95, "largest_move_of_a_slab_atom_Å": 0.47, "wavenumbers_cm-1": "78 83 104 108 132 141 166 184 188 195 214 229 244 251 279 305 374 392 476 497 587 866 893 1013 1025 1057 1068 1076 1111 1119 1148 1170 1172 1376 1385 1387 1398 1406 1408 1413 1446 1449 1469 2500 2663 2833 2842 2893 2900 2903 2911 2917 2984 3001", "poses_and_their_eV_above_it_on_the_structures_mesh": [["Sc to 3 Al and 2 Sc; C to 1 Al and 1 Sc; N to 1 Sc (×2)", 0.0], ["Sc to 3 Al and 2 Sc; C to 1 Al and 1 Sc; N to 1 Sc (×2)", 0.05], ["Sc to 3 Al and 1 Sc; C to 1 Al and 1 Sc; N to 1 Sc", 0.08], ["Sc to 3 Al and 1 Sc; C to 1 Al and 1 Sc; N to 1 Sc", 0.14]], "structure_Å": "Sc1 0.00 0.00 1.90; C2 1.90 -2.62 1.94; H3 1.03 -3.16 2.37; H4 2.81 -3.04 2.40; N5 1.81 -1.18 2.12; C6 2.46 -0.66 3.32; H7 2.04 -1.10 4.25; H8 3.55 -0.85 3.32; H9 2.35 0.44 3.36; C10 -1.57 -1.84 3.20; H11 -1.41 -2.76 2.61; H12 -2.29 -2.05 4.01; H13 -0.60 -1.60 3.72; N14 -2.02 -0.75 2.33; C15 -2.29 0.42 3.15; H16 -2.84 1.20 2.59; H17 -2.84 0.18 4.08; H18 -1.34 0.92 3.54; Sc(s) -2.81 -1.03 0.23; Sc(s) 2.70 -1.12 0.11; Al(s) -0.10 -1.24 -0.46; Al(s) -1.51 1.53 -0.15; Al(s) 1.49 1.52 -0.11; Al(s) 1.39 -3.64 0.06"}, "run_times": ["a search for a fragment's poses with the learned potential PET-MAD (82 atoms): 600 s on 16 vCPUs (AMD EPYC).", "relaxations with a learned potential, and not DFT (82 atoms): 32 s on one shared H100.", "rev-vdW-DF2 relaxation of a slab, 6 runs (64 to 82 atoms): 17 to 267 s each on 16 vCPUs (AMD EPYC).", "rev-vdW-DF2 single point on a slab, with a search for lower electronic states, 3 runs (64 to 82 atoms): 16 to 311 s each on 16 vCPUs (AMD EPYC).", "r²SCAN+rVV10 single point on a slab, with a search for lower electronic states, 2 runs (64 to 82 atoms): 87 s each on 16 vCPUs (AMD EPYC).", "optB88-vdW single point on a slab, with a search for lower electronic states, 2 runs (64 to 82 atoms): 23 to 38 s each on 16 vCPUs (AMD EPYC).", "RPBE single point on a slab, with a search for lower electronic states, 2 runs (64 to 82 atoms): 19 to 20 s each on 16 vCPUs (AMD EPYC).", "rev-vdW-DF2 force constants of an adsorbate by finite differences in the DFT code, 3 runs (82 atoms): 352 to 474 s each on 16 vCPUs (AMD EPYC)."]}